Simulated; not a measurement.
{"material": "amorphous SiO₂/largely crystalline HfO₂ with an oxide layer of 50% Ga and 50% Li", "family": "dipole layers between amorphous silica and largely crystalline hafnia", "design": {"dopant": "Li", "codopant": "Ga", "share": 50}, "added_cations_1e14_per_cm2": {"Ga": 3.63, "Li": 3.63}, "method": "Learned potentials made this structure. NEP89 quenched the two films, and PET-MAD relaxed them, and then, with every mass set to 25 u, melted the middle of the stack at 5000 K, held it at 3200 K for 4.5 ps, cooled it to 1400 K in 9 ps and then to 100 K, and relaxed it. r²SCAN at 500 eV (PAW, Γ point, dipole correction) then relaxed it for up to 12 steps, towards 0.12 eV/Å. Atoms tagged 0 stayed where the potentials put them, and those tagged 2 moved as one body. The undoped stacks' and crystalline oxides' values were calculated beforehand in the DFT code, with the same PAW files. A threshold shift is the vacuum step of a blank, which is the same stack with a layer of HfO₂, less this stack's.", "check_against_measurements": "This method missed its check: for six elements, differences between mean shifts were 0.32 V off, where 0.25 was allowed and predicting no change gives 0.44. That supports a large change's direction, and not its size. The other quantities are unchecked. No measured shift was compared for Ga. No measured shift was compared for Li.", "limits": "There is no silicon channel, gate metal or fixed charge, and the layer was put at the interface by hand. The potentials have no explicit long-range electrostatics. PET-MAD's energies favour large dipoles more than r²SCAN's do, so it probably exaggerates differences between layers. The slab's free faces can set its gap. The melt's height is fixed by an assumed volume for each oxide, which the added thickness mostly repeats.", "note": "This is one small glass. Its step scatters from glass to glass by 0.6 to 1.2 V, depending on the layer, so only the mean of many is a prediction. A state's shares are as the DFT code divides it among the atoms, and another division would give other shares.", "zero_of_the_shifts": "The blank only adds HfO₂ to HfO₂, which should shift nothing, yet its vacuum step lies 0.26 ± 0.05 V from that of the stack with no layer, for an unknown cause. So the zero of these shifts is unsure by about that much, and those from the blank were mostly more negative than the measured ones.", "threshold_shift_of_all_cells_V": {"mean": -0.603, "standard_error": 0.082, "cells": 127, "mean_from_the_stack_with_no_layer": -0.336}, "r2SCAN": {"vacuum_step_hafnia_less_silica_eV": -0.332, "slab_gap_eV": 3.196, "highest_filled_state_shares": {"Si": 0.0, "O": 0.94, "Hf": 0.05, "Ga": 0.01, "Li": 0.0}, "lowest_empty_state_shares": {"Si": 0.04, "O": 0.55, "Hf": 0.04, "Ga": 0.34, "Li": 0.02}, "threshold_shift_V": -0.519, "largest_force_left_eV_per_angstrom": 0.513, "dopants": {"Ga": {"effective_coordination_number": 3.44, "oxygen_bond_angstrom": 1.829, "share_of_its_oxygens_on_Si": 0.31, "share_of_its_oxygens_on_Hf": 0.62}, "Li": {"effective_coordination_number": 3.07, "oxygen_bond_angstrom": 1.94, "share_of_its_oxygens_on_Si": 0.46, "share_of_its_oxygens_on_Hf": 0.69}}, "Si_O_Si_bridges": 43, "oxygens_on_one_Si": 10, "O_O_bonds": 0}, "structure_from_the_learned_potentials": {"cell_angstrom": [10.5, 10.5, 28.0], "elements": "Si O Si O O O O O O Si O O O O Si Si O Si O Si O O O O Si O Si Si O O Si O O Si Si Si O O O Si O Si O O O Si Si Si Si O O O O O O O O O O O Si Si O O Si O O Si O O O O O O O Hf Hf O O Hf O O O Hf O O Hf O Hf O O Hf O Hf O O Hf Hf O O Hf O O Hf O O O O Hf Hf Hf O O O O O Hf O Hf O O O O O O O O Hf Hf O O O Hf Hf Hf O O O O O O Hf Hf O Ga Ga Li Li Ga O O Ga O O Li O Li O O O", "tags": "0001010000110101000111100111100111110110010100100001100100011101111000111121211111212121212121111122121121212222111221222221121112212212122212221111111111111111", "positions_angstrom": [[9.522, 5.212, 6.413], [1.116, 10.161, 7.623], [8.882, 2.516, 6.406], [1.526, 8.231, 9.558], [2.77, 6.05, 5.58], [8.219, 3.346, 12.126], [8.828, 3.955, 5.629], [6.67, 3.954, 8.979], [2.35, 8.626, 5.698], [1.227, 9.735, 6.034], [2.547, 7.74, 14.081], [9.424, 5.67, 12.436], [7.623, 1.512, 6.139], [4.231, 8.422, 9.898], [9.323, 7.994, 6.352], [3.42, 4.461, 9.136], [2.025, 3.406, 5.318], [4.542, 7.228, 8.863], [2.175, 1.933, 7.369], [2.777, 9.101, 10.112], [8.294, 0.926, 10.851], [0.974, 1.848, 9.687], [2.658, 9.058, 11.729], [5.944, 7.46, 8.045], [6.15, 8.318, 6.665], [6.127, 8.109, 17.026], [9.594, 7.254, 11.952], [10.433, 8.211, 9.324], [2.758, 0.092, 9.464], [8.635, 5.38, 7.78], [1.447, 2.0, 5.911], [7.225, 9.053, 10.307], [6.131, 2.222, 10.979], [6.759, 8.565, 11.83], [9.424, 4.249, 11.596], [1.518, 2.946, 10.775], [1.71, 0.561, 5.191], [4.257, 3.114, 9.435], [5.715, 7.351, 12.031], [3.375, 7.465, 6.149], [9.518, 6.581, 5.57], [7.479, 1.922, 11.866], [7.717, 8.217, 6.245], [4.325, 5.761, 9.497], [3.365, 7.484, 7.774], [2.111, 4.739, 6.294], [1.755, 8.751, 13.04], [8.258, 4.146, 8.756], [6.875, 0.624, 7.305], [3.033, 4.495, 7.59], [9.944, 7.774, 7.859], [7.985, 6.638, 15.521], [0.331, 3.496, 11.744], [5.924, 9.937, 6.757], [8.842, 2.826, 8.004], [9.822, 9.634, 9.818], [4.935, 7.755, 5.693], [0.576, 4.932, 6.792], [10.242, 9.147, 5.664], [9.819, 7.133, 10.372], [8.291, 10.173, 9.781], [5.786, 2.66, 9.441], [5.98, 1.523, 8.297], [0.336, 8.004, 12.678], [6.577, 7.534, 15.588], [9.112, 4.478, 10.056], [5.387, 6.708, 14.846], [1.67, 0.915, 8.521], [10.326, 1.927, 6.034], [8.086, 10.448, 8.15], [2.074, 4.278, 10.016], [7.074, 8.873, 14.809], [8.45, 4.082, 14.945], [8.214, 1.133, 19.049], [1.395, 4.604, 22.805], [0.658, 0.394, 15.31], [8.401, 6.048, 21.275], [4.418, 0.93, 14.548], [8.605, 6.241, 19.136], [10.251, 7.615, 18.672], [8.59, 8.618, 18.266], [9.792, 1.055, 16.789], [6.644, 2.213, 20.799], [8.513, 2.152, 15.411], [1.389, 2.16, 22.742], [5.529, 3.318, 16.422], [3.144, 3.456, 22.381], [1.436, 6.108, 19.163], [6.645, 3.463, 22.385], [8.102, 3.157, 17.361], [4.898, 9.854, 22.802], [2.86, 10.468, 18.156], [10.142, 7.456, 20.784], [3.231, 7.621, 18.653], [5.44, 3.582, 19.012], [3.26, 6.195, 17.138], [4.785, 4.829, 17.672], [10.061, 1.994, 18.593], [6.648, 10.183, 20.988], [8.401, 9.86, 22.799], [6.431, 2.177, 18.152], [3.148, 4.927, 20.99], [3.636, 5.379, 12.534], [6.944, 7.319, 18.666], [10.145, 10.182, 20.978], [9.956, 1.505, 14.256], [3.143, 2.206, 20.794], [2.872, 8.843, 16.845], [4.899, 0.797, 21.279], [10.148, 8.709, 22.368], [1.396, 0.794, 21.267], [10.137, 2.21, 20.788], [1.282, 0.995, 19.075], [1.657, 10.239, 13.649], [7.052, 0.924, 16.124], [8.397, 2.168, 22.751], [4.899, 6.045, 21.278], [6.15, 9.882, 12.518], [3.15, 8.708, 22.372], [6.659, 7.461, 20.793], [3.152, 7.454, 20.789], [3.15, 10.179, 20.981], [4.892, 4.606, 22.81], [8.237, 8.001, 12.421], [2.213, 0.977, 16.436], [1.398, 7.412, 22.737], [4.263, 9.248, 18.937], [1.547, 5.004, 17.523], [6.19, 0.127, 14.391], [8.408, 7.417, 22.75], [6.648, 4.933, 20.996], [6.648, 5.637, 17.464], [8.396, 0.801, 21.273], [1.398, 6.04, 21.271], [3.816, 2.238, 16.047], [4.891, 2.163, 22.755], [0.137, 3.714, 17.875], [4.904, 7.413, 22.748], [8.398, 4.611, 22.806], [10.147, 4.927, 20.985], [4.556, 1.179, 17.797], [6.654, 8.71, 22.377], [10.144, 3.457, 22.377], [1.399, 9.854, 22.792], [3.024, 3.83, 13.063], [4.491, 6.758, 13.281], [9.022, 8.226, 15.031], [8.142, 5.55, 13.908], [7.943, 4.874, 16.494], [1.4, 8.755, 18.844], [3.045, 3.66, 17.412], [1.679, 7.911, 15.838], [0.169, 8.997, 15.524], [2.638, 2.463, 11.87], [8.278, 10.299, 17.54], [7.297, 1.553, 13.463], [3.103, 0.848, 13.036], [2.76, 3.298, 14.702], [4.933, 6.406, 19.15], [0.56, 6.674, 16.767]]}, "structure_after_r2SCAN": {"cell_angstrom": [10.5, 10.5, 28.0], "elements": "Si O Si O O O O O O Si O O O O Si Si O Si O Si O O O O Si O Si Si O O Si O O Si Si Si O O O Si O Si O O O Si Si Si Si O O O O O O O O O O O Si Si O O Si O O Si O O O O O O O Hf Hf O O Hf O O O Hf O O Hf O Hf O O Hf O Hf O O Hf Hf O O Hf O O Hf O O O O Hf Hf Hf O O O O O Hf O Hf O O O O O O O O Hf Hf O O O Hf Hf Hf O O O O O O Hf Hf O Ga Ga Li Li Ga O O Ga O O Li O Li O O O", "tags": "0001010000110101000111100111100111110110010100100001100100011101111000111121211111212121212121111122121121212222111221222221121112212212122212221111111111111111", "positions_angstrom": [[9.522, 5.212, 6.413], [1.116, 10.161, 7.623], [8.882, 2.516, 6.406], [1.511, 8.19, 9.578], [2.77, 6.05, 5.58], [8.221, 3.249, 12.2], [8.828, 3.955, 5.629], [6.67, 3.954, 8.979], [2.35, 8.626, 5.698], [1.227, 9.735, 6.034], [2.356, 7.562, 13.991], [9.368, 5.605, 12.446], [7.623, 1.512, 6.139], [4.234, 8.455, 9.856], [9.323, 7.994, 6.352], [3.402, 4.456, 9.143], [2.025, 3.406, 5.318], [4.542, 7.228, 8.863], [2.175, 1.933, 7.369], [2.763, 9.081, 10.113], [8.255, 0.872, 10.857], [0.914, 1.84, 9.643], [2.686, 9.011, 11.73], [5.944, 7.46, 8.045], [6.15, 8.318, 6.665], [5.824, 7.789, 16.839], [9.523, 7.163, 11.887], [10.415, 8.169, 9.34], [2.724, 0.085, 9.489], [8.635, 5.38, 7.78], [1.447, 2.0, 5.911], [7.255, 8.98, 10.209], [6.119, 2.223, 10.962], [6.756, 8.492, 11.712], [9.388, 4.174, 11.626], [1.48, 2.912, 10.746], [1.71, 0.561, 5.191], [4.25, 3.116, 9.419], [5.772, 7.206, 11.77], [3.375, 7.465, 6.149], [9.518, 6.581, 5.57], [7.428, 1.859, 11.874], [7.717, 8.217, 6.245], [4.291, 5.769, 9.503], [3.365, 7.484, 7.774], [2.111, 4.739, 6.294], [1.686, 8.625, 12.965], [8.258, 4.146, 8.756], [6.875, 0.624, 7.305], [3.033, 4.495, 7.59], [9.944, 7.774, 7.859], [7.904, 6.629, 15.48], [0.322, 3.469, 11.745], [5.924, 9.937, 6.757], [8.842, 2.826, 8.004], [9.831, 9.606, 9.827], [4.935, 7.755, 5.693], [0.576, 4.932, 6.792], [10.242, 9.147, 5.664], [9.735, 7.048, 10.3], [8.301, 10.141, 9.768], [5.78, 2.666, 9.432], [5.98, 1.523, 8.297], [0.299, 7.919, 12.485], [6.43, 7.274, 15.415], [9.076, 4.408, 10.086], [5.345, 6.354, 14.617], [1.67, 0.915, 8.521], [10.326, 1.927, 6.034], [8.086, 10.448, 8.15], [2.042, 4.248, 9.995], [6.73, 8.68, 14.638], [8.631, 3.95, 15.371], [7.938, 0.584, 18.883], [1.079, 4.078, 22.563], [0.409, 0.162, 15.171], [8.084, 5.523, 21.033], [4.172, 0.67, 14.368], [8.408, 5.665, 18.634], [10.046, 7.19, 18.425], [8.325, 8.164, 18.195], [9.493, 0.69, 16.623], [6.327, 1.687, 20.557], [8.319, 1.965, 15.372], [1.072, 1.634, 22.5], [5.307, 2.87, 16.271], [2.828, 2.93, 22.139], [1.113, 5.626, 18.906], [6.329, 2.937, 22.144], [7.867, 2.713, 17.539], [4.582, 9.328, 22.56], [2.603, 10.076, 18.025], [9.826, 6.93, 20.542], [3.001, 7.209, 18.433], [5.165, 3.21, 18.831], [3.032, 5.795, 16.907], [4.579, 4.432, 17.437], [9.734, 1.602, 18.43], [6.332, 9.657, 20.746], [8.085, 9.335, 22.557], [6.148, 1.722, 18.088], [2.832, 4.401, 20.748], [3.694, 5.088, 12.365], [6.65, 6.934, 18.385], [9.829, 9.656, 20.736], [9.745, 1.376, 14.172], [2.827, 1.68, 20.552], [2.606, 8.5, 16.706], [4.582, 0.272, 21.037], [9.832, 8.184, 22.126], [1.08, 0.268, 21.025], [9.821, 1.684, 20.546], [0.947, 0.526, 18.868], [1.476, 10.113, 13.532], [6.831, 0.655, 16.021], [8.08, 1.642, 22.509], [4.582, 5.519, 21.036], [6.088, 9.796, 12.352], [2.833, 8.182, 22.13], [6.342, 6.935, 20.551], [2.836, 6.928, 20.547], [2.834, 9.653, 20.739], [4.576, 4.08, 22.568], [8.212, 7.973, 12.377], [1.956, 0.642, 16.319], [1.082, 6.887, 22.495], [4.035, 8.816, 18.777], [1.31, 4.599, 17.225], [5.983, -0.028, 14.272], [8.092, 6.891, 22.508], [6.331, 4.408, 20.754], [6.393, 5.28, 17.134], [8.08, 0.276, 21.031], [1.081, 5.514, 21.029], [3.556, 1.889, 15.933], [4.575, 1.637, 22.513], [-0.102, 3.299, 17.632], [4.587, 6.888, 22.506], [8.081, 4.085, 22.564], [9.831, 4.402, 20.743], [4.279, 0.77, 17.663], [6.337, 8.185, 22.136], [9.827, 2.931, 22.135], [1.083, 9.328, 22.55], [3.01, 3.632, 13.057], [4.678, 6.426, 12.979], [8.732, 8.152, 14.796], [8.403, 5.337, 14.266], [8.081, 4.525, 17.042], [1.159, 8.311, 18.69], [2.81, 3.271, 17.298], [1.41, 7.633, 15.641], [-0.077, 8.759, 15.342], [2.59, 2.34, 11.791], [8.017, 9.876, 17.366], [7.117, 1.468, 13.436], [2.948, 0.611, 12.809], [2.556, 3.115, 14.662], [4.669, 5.972, 18.924], [0.351, 6.348, 16.532]]}, "run_times": ["melt and quench of 2 cells with the learned potential PET-MAD, 64 runs (160 atoms): 3,092 to 6,317 s each on 4 vCPUs (AMD EPYC, Intel Xeon).", "r²SCAN relaxation, 128 runs (160 atoms): 94 to 675 s each on 16 vCPUs (AMD EPYC, Intel Xeon).", "HSE06 single point, 4 runs (160 atoms): 408 to 799 s each on 16 vCPUs (AMD EPYC, Intel Xeon)."]}